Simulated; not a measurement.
{"formula": "Hf4PdAu", "space_group": "P4/mmm", "property": "relaxed structure and formation energy", "method": {"name": "r²SCAN", "program": "dft", "known_error": "On alloys and other crystals with few anions or none in our tests, it missed measured formation enthalpies by 0.05 eV per atom and volumes by 1.5% on average. Its competing phases and elements may have used any of our builds. Put on one zero, their energies agreed within 0.13 meV per atom in nine of ten, but about one magnetic run in fifty ended in another state."}, "notes": ["A learned potential took the relaxation's first steps, and DFT finished it. No distortion of lower symmetry was looked for, except any that an order of spins or orbitals brings, so the crystal may be unstable against one.", "The values with spin–orbit coupling rest on a further run, with no atom moved. All the others leave it out.", "The hull is built from a list of measured and predicted phases of these elements, in the same method. Most of those were relaxed by a learned potential and then loosely by DFT, which in a few left the potential's cell as it was.", "In our tests the cohesive energies of 22 transition metals missed by 0.4 eV per atom on average, and a compound carries its elements' errors in proportion.", "The states at the Fermi level are averaged over about 0.1 eV.", "A label such as Hf1 counts that element's sites, in the structure's order.", "The formation energy is relative to hcp Hf, fcc Pd (ferromagnetic in r²SCAN, unlike the real metal; the moments lower that metal by about 10 meV per Pd atom) and fcc Au.", "Our list of phases has no other structure of this formula, so none was compared."], "values": {"formation_energy_eV_per_atom": -0.486, "energy_above_hull_meV_per_atom": 2, "cohesive_energy_eV_per_atom": 5.98, "band_gap_eV": 0.0, "states_at_fermi_level_per_eV_per_atom": 0.63, "unenhanced_sommerfeld_coefficient_mJ_per_K2_per_mol_of_atoms": 1.48, "density_g_per_cm3": 14.23, "volume_Å3_per_atom": 19.79, "magnetic_order": "none", "formation_energy_with_spin_orbit_eV_per_atom": -0.495, "band_gap_with_spin_orbit_eV": 0.0, "states_at_fermi_level_with_spin_orbit_per_eV_per_atom": 0.63, "dimensions_of_bonding": 3, "is_polar": false, "nearest_neighbours_Å": {"Hf–Pd": 2.88, "Hf–Au": 2.96}, "neighbours": {"Hf1": "4 Au at 2.96 Å, 9 Hf (4 at 3.06, 4 at 3.25 and 1 at 3.74 Å) and 1 Pd at 3.76 Å", "Hf2": "4 Pd at 2.88 Å and 9 Hf (4 at 3.06, 4 at 3.25 and 1 at 3.46 Å)", "Pd": "8 Hf at 2.88 Å and 4 Pd at 3.25 Å [distorted cuboctahedron]", "Au": "8 Hf at 2.96 Å and 4 Au at 3.25 Å [cuboctahedron]"}, "lowest_mixture_of_other_formulas": [{"formula": "Hf2Au", "space_group": "I4/mmm", "share_of_atoms": 0.5, "formation_energy_eV_per_atom": -0.461, "structure_is_from": "the Materials Project"}, {"formula": "Hf2Pd", "space_group": "I4/mmm", "share_of_atoms": 0.5, "formation_energy_eV_per_atom": -0.514, "structure_is_from": "the Materials Project"}], "energy_above_that_mixture_meV_per_atom": 2}, "structure": {"cell": {"a": 3.247, "c": 11.259}, "sites": [["Hf", "2g", 0, 0, 0.3338], ["Hf", "2h", 0.5, 0.5, 0.1538], ["Pd", "1a", 0, 0, 0], ["Au", "1d", 0.5, 0.5, 0.5]], "relaxed_in": "r²SCAN", "before_relaxation": {"source": "a calculated one from the Alexandria database", "space_group": "P4/mmm", "cell": {"a": 3.267, "c": 11.282}, "sites": [["Hf", "2g", 0, 0, 0.3327], ["Hf", "2h", 0.5, 0.5, 0.1536], ["Pd", "1a", 0, 0, 0], ["Au", "1d", 0.5, 0.5, 0.5]]}}, "notes_on_the_results": {"notes": ["No lower state came from starting with parallel spins."]}, "run_times": {"relaxation_and_ground_state": ["The learned potential PET-MAD, first guess at the structure, which DFT may not use (6 atoms): 11 s on 4 vCPUs (Intel Xeon).", "r²SCAN single point, 5 runs (6 atoms): from 8 s (256 k-points, light settings) to 17 s (726 k-points) on 4 vCPUs (AMD EPYC), summing to 59 s.", "r²SCAN relaxation (6 atoms, 324 k-points, 5 steps): 15 s on 4 vCPUs (AMD EPYC).", "r²SCAN single point with band energies (6 atoms, 392 k-points, bands at 168 k-points): 22 s on 4 vCPUs (AMD EPYC).", "r²SCAN single point with density of states (6 atoms, 243 k-points, 1,944-point k-mesh for the density of states): 16 s on 4 vCPUs (AMD EPYC).", "r²SCAN+SOC single point with density of states (6 atoms, 243 k-points, 1,944-point k-mesh for the density of states): 27 s on 16 vCPUs (AMD EPYC).", "Together these used 15 vCPU-minutes."]}}